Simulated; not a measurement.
{"film": "Co", "face": "Co(0001)", "precursor": "CoCp(CO)2", "co_reactants": ["O2"], "abbreviations": {"CpH": "cyclopentadiene, C5H6", "Cp": "cyclopentadienyl, C5H5"}, "about": "A calculated cycle of thermal atomic layer deposition (ALD), in growth on one face of the film itself, so it says nothing of nucleation on another material. Its values are calculated, and use a measurement only where they say so. The precursor and the process may never have been tried, and volatility wasn't calculated. * marks an adsorbed species, (g) a gas and (s) a solid. Formulas show which atoms are joined, and no multiple bonds.", "caveat": "In rev-vdW-DF2's tests of this slab with Cl, CO and an adatom, a finer k-mesh than the energies' moved an energy of adsorption by up to 0.02 eV (1.2%), a wider cell (where the site was the same) by 0.01 eV (0.7%), and more held layers by 0.02 eV (0.9%), where the percentages are of those energies' mean size. r²SCAN+rVV10 makes the clean slab a stronger magnet than rev-vdW-DF2 does (1.80 μB an atom against 1.67), and can stand apart on it: counted from CH₄ and H₂, it puts a C atom 0.67 eV higher, against at most 0.13 on the pure metals without spin.", "series": ["Thermal ALD on Co(0001) with O2, in which the metal's precursor changes", "Thermal ALD on Co(0001) from CoCp(CO)2, in which the co-reactant changes", "Thermal ALD from CoCp(CO)2 and O2, in which the film or its face changes"], "conditions": "CoCp(CO)2 at 10 Pa for 2 s, then O2 at 100 Pa for 10 s, each followed by 5 s in vacuum.", "method": {"slab": "The slab was cut from the crystal at rev-vdW-DF2's lattice (a = 2.478, c = 4.003 Å), and is 6.0 Å thick, with its lowest 50% of atoms held. It's a magnet in rev-vdW-DF2, with up to 1.7 μB on an atom, and the learned potentials that proposed its structures take no spin.", "dft": "Plane-wave PAW DFT in our DFT code. Each adsorbed fragment and each step was calculated alone on a slab about 11 to 14 Å wide. Learned potentials proposed poses and paths, and rev-vdW-DF2 gave the structures and the adsorbates' harmonic vibrations. r²SCAN+rVV10, optB88-vdW and RPBE are single points on those. optB88-vdW is close kin to rev-vdW-DF2, so their agreement shows little. RPBE has no dispersion, and can leave a molecule unbound on those structures, which acts as a false barrier to its landing, so its kinetics means little for bulky precursors.", "network": "The steps were listed by rule: the loss of each ligand, the scissions of small fragments, chosen transfers of H and of ligands, and the ways to volatile products. A step outside that list may be faster. A metal complex or silane that any of our cycles doses is taken only in the pose in which it lands, even where a step makes it on the face. Some have a form that is lower by 0.2 to about 2 eV, so such a step can be far too slow. A larger ligand breaks down only by the one or two routes that a rough search with the learned potential PET-MAD found easiest, and takes H in one order. That choice matters: for one Ru precursor, adding other cycles' carbon fragments cut the growth 7 to 600 times, and the precursor's own deposition thousands of times.", "rates": "Harmonic transition-state theory, on the adsorbates' own modes less a saddle's lowest, with those under 50 cm⁻¹ raised to that, and ideal gases with their full entropy. There's no tunnelling, and equivalent paths count once. Diffusion and a molecule's landing in its adsorbed state are assumed to have no barrier. An atom joins or leaves a solid, with no barrier, as a bare adatom. On a flat face a lone one usually lies well above the solid, so the last ligand may leave more easily at a real step or island. A metal atom can also do so with one of the face's O, as at a kink, and in a further run with one halogen. Either can give etching, which may or may not be real. Where DFT's layers of a compound film's own elements, or of Al or Zn, gather into islands, atoms also pass straight between those and the solids, which can speed etching as well as growth, though a step's values are a lone adatom's. Other atoms first have to leave theirs.", "simulation": "Our own mean-field rate equations, with 15 sites a nm² and nothing fitted to measurements, ran from the clean face for up to 100 cycles. Residues can go on building up for thousands, so even a growth that isn't marked as still changing may later fall, or stop. By-products never return, one with a metal, Si or B but no C or H leaves no faster than its vapour pressure in that functional allows (where it isn't also a reactant, and the calculated solids and 100 Pa of O2 can make it up; RPBE's is often many powers of ten above the others', and can give false etching), and the face keeps its structure. In a cycle, residues stay on top and block the face, and a solid that their chemical potentials favour is only noted. The precursor was also run by itself, on the steps that all its cycles on this face share, and once more with its metal's carbides, nitrides, oxides and phosphides free to grow and one atomic layer of the film within reach. Any carbon of its own can also become graphite, with no barrier, in a third such run, and in no other. In those three its own O, and its N except on a nitride, are crowded as its other fragments are. No other solid has a surface of its own, so the model can miss the growth of an oxide that ends a real window. The cycles ended sooner only where they repeated exactly, or were very slow to integrate. Any others are marked as still changing if their deposit varied by over 5% plus 0.005 atoms a nm² in the last 30, unless they swing. A swing's mean can depend on the time steps. Bare foreign adatoms that are under 1e-20 a site name no solid, unless the face also holds islands of them, or bare carbon chains.", "crowding": "A fragment's binding weakens as in DFT's layers of it, or of one with the same two or more atoms other than H, and steeply beyond the densest, which a small cell can make too sharp for a large ligand. Any other, and NH3, is raised by the layer's spreading pressure times its van der Waals footprint, and if it's volatile by at most its binding. Any attraction in DFT's layers is left out, unless single atoms gather into islands. A gas with a calculated vapour pressure counts as volatile above 1e-4 Pa, a sharp switch that can itself start or stop the growth. Only this cycle's own layers lend their curves, so another cycle on this face may crowd the same fragment differently. A molecule that may lie on top of the layer takes almost no room, so one that evaporates slowly can pile up past a layer. A metal complex's saddle is raised as its reactants are, and any other by the mean of its two sides. There are no hydrogen bonds between unlike species, so NH3 and H2O are hindered too much. In 5678 of our rev-vdW-DF2 calculations of a fragment or a saddle in a layer of another, made after this rule was chosen, the mean rise was 0.52 eV, and 0.80 eV by this rule, whose mean error was 0.50 eV (77% of the rises' mean size). 40% of those layers were of O, CO, Cl or F, and 75% on pure metals. A full layer can jam, since a step's products need their whole size in it, which can give a false lack of growth. Growth can be very sensitive to those sizes: making one residue 7% smaller cut one cycle's a hundredfold, and giving fragments that differ only in H their own sizes, in place of one, moved some onsets by over 200 K, in several functionals alike. The model also assumes that H crowds only H, that bare metal atoms crowd only each other, that a co-reactant's own O, N, halogen, Si, B, Al or Zn species crowd only each other (but for O beside a halide or oxide precursor), and that all the rest crowd each other. In DFT's layers those groups do crowd each other. The assumption stands in for a real layer's defects and for reactions on top of it, so the groups' amounts can add up to more than a real face holds. One further run has a single group. Where a layer was calculated in two cells, and its lone fragment binds more strongly in the wider one than in the narrower, that gain is left out, as is any smaller repulsion."}, "checks_against_measurements": ["This model missed our pass mark against published processes (70% of each outcome right, and temperatures within 50 K, better than guessing their median and 75% in order). So did an earlier version, whose cases guided its changes. It ran at its own doses, on flat faces, and is fitted to no case, but wasn't built blind to any. Growth counted, self-limited or not, at any temperature that the paper tried, unless one foreign solid stayed favoured. The figures are rev-vdW-DF2's. Its new cases are too few for a pass. Of 6 processes that grew the metal, it grew it in 3, but all of those are just old cases with one more dose. In 6 that grew an oxide or a nitride, it grew no metal, but nothing else either. For 7 precursors, its temperatures of decomposition were a mean 219 K from the published ones (42% of the absolute temperature; +162 K with its sign), or 120 K (23%; +40 K) if their carbon can become graphite, against 85 K for guessing their median. Many of the published ones are only upper bounds, and one is disputed. On the old cases, which are no test of the changes, it grew the metal in 19 of the 24 that did (RPBE in 4, and rev-vdW-DF2 in 2 if every adsorbate crowds every other), and wrongly in 3 of the 11 that didn't. It was off by 78 K (16%; +58 K) in 18 lowest reported temperatures of growth, against 47 K for guessing, and by 267 K (50%; +255 K) in 8 of decomposition, or 126 K (24%; +37 K) with graphite, against 86 K. Temperatures outside 50 to 650 °C count as those ends, and without graphite 9 of the 15 precursors didn't decompose below 650 °C. Most of the processes that grew the metal burn the ligands of Ru, Rh or Ir, and none confirms the model's growth from a chloride, or of a silicide or an aluminide.", "The model also missed our pass mark on published processes for Co, Cu, Ni, Pt, W and four nitrides, with no silicide or aluminide among them. They were listed beforehand, but the model was then changed after runs on closely related cycles, and a few weren't calculated. In rev-vdW-DF2 it grew the metal in 13 of 15 that did (7 if every adsorbate crowds every other, and 4 in RPBE), though two of those were only a Cu precursor's own decomposition. The count stayed at 13 until more of nitrogen's steps were added, which made it 14, but that came after these results had been seen, so the gain is no test. It grew the metal in just 2 of 12 more that had been set aside as poorer tests. It grew a conducting nitride in 2 of 10 that did, and only from 450 °C. Of 28 that gave an oxide, another nitride or nothing, it wrongly grew the conductor in 11 (4 with that crowding), and nothing in 14. With O₂ or O₃ as the only co-reactant, all 12 processes of Co, Cu, Ni and W really gave oxides, but it gave the metal in 7. It was off by a mean 122 K (23% of the absolute temperature; +89 K with its sign) in 11 lowest reported temperatures of growth, most of all on the nitrides, against 79 K for guessing their median. In 11 temperatures of decomposition, many only bounds and none on Cu or Ni, it was off by 264 K (51%; +264 K), or 135 K (26%; +84 K) with graphite, against 66 K. Those figures count as 650 °C the 2 that didn't grow below that, and the 7 that didn't decompose (1 with graphite).", "Against the tabulated enthalpies of 26 whole reactions of 12 precursors (halides, carbonyls and RuO₄), for each molecule of precursor, the mean absolute error was 1.57 eV (47% of the mean size) in rev-vdW-DF2, 1.59 (47%) in r²SCAN+rVV10, 1.94 (57%) in optB88-vdW and 1.76 (52%) in RPBE. Every one was too far uphill in every method, so the methods' spread doesn't show this error. VASP repeated three of them in all but RPBE, and was a further 0.05 to 0.36 eV uphill (2% to 13% of the error). In rev-vdW-DF2, 93 differences between them of over 0.3 eV (5.1 on average) were 15% off, and 95% had the right sign. So rev-vdW-DF2 missed our pass mark (0.5 eV and 15%). For 3 that burn two precursors' ligands, the mean absolute error was 5.53 eV (8.9% of the mean size) in rev-vdW-DF2, 4.46 (7.1%) in r²SCAN+rVV10, 5.67 (9.1%) in optB88-vdW and 4.88 (7.8%) in RPBE. So rev-vdW-DF2 missed our pass mark (the same).", "Against 15 barriers of small molecules on Ru, Rh, Ir and NiAl, derived from measurements (three are those of functionals that match molecular beams, one of them RPBE), the mean absolute error was 0.41 eV (46% of the mean size) in rev-vdW-DF2, 0.50 (55%) in r²SCAN+rVV10, 0.35 (39%) in optB88-vdW and 0.16 (18%) in RPBE. On average rev-vdW-DF2 put the 7 from the gas 0.56 eV (77%) too low, the 5 splittings on the surface 0.29 eV (31%) too low and the 3 recombinations 0.28 eV (22%) too high. In rev-vdW-DF2, 29 differences between them of over 0.2 eV (0.87 on average) were 58% off, and 86% had the right sign. So rev-vdW-DF2 missed our pass mark (0.2 eV and 25%, with differences under 50% off and 85% right in sign). RPBE met it. Trends between faces are barely tested. No measured case had a halogen, a precursor or a large ligand, or was on Mo or a silicide.", "Against 9 binding energies of H, O and small molecules on Ru, Rh and Ir, derived from measurements, the mean absolute error was 0.33 eV (29% of the mean size) in rev-vdW-DF2, 0.49 (43%) in r²SCAN+rVV10, 0.33 (29%) in optB88-vdW and 0.29 (25%) in RPBE. In rev-vdW-DF2, all of them were too strong. RPBE's error is mostly that of NH₃ and two alkanes, which it binds too weakly or not at all. In rev-vdW-DF2, 7 differences between them of over 0.2 eV (0.61 on average) were 25% off, and 100% had the right sign. So rev-vdW-DF2 missed our pass mark (0.2 eV and 25%, with differences under 50% off and 85% right in sign). Trends between faces are barely tested. No measured case had a halogen, a precursor or a large ligand, or was on Mo or a compound."], "this_network": {"fragments": 81, "steps": {"with a saddle": 136, "with no saddle on their lowest proposed path": 2, "with an estimated top": 6}, "layers": 12}, "how_steps_are_given": "Each functional's list is the reaction energy and the barrier (electronic, in eV), and log10 of the rate constant per second at 200, 300 and 400 °C. All are for the bare face, and count from reactants that lie apart, so crowding changes them. A rate is the constant times each reactant's coverage, and a landing's is for one site at its dose's pressure. The bonds and the prefactor are rev-vdW-DF2's, and the prefactor goes with the electronic barrier at 300 °C. The lists of fastest steps rank only scissions, chosen transfers and desorption, and not additions or most other reverse steps, which may be faster.", "cycle": {"simulation": "rev-vdW-DF2's at 300 °C", "outcome": "self-limited growth", "its last cycle's balance for each Co atom, to two figures, without traces but with side reactions, which an endless supply of gas can make huge": "CoCp(CO)2(g) + 5.3 O2(g) → Co(s) + 0.089 CpH(g) + 5.9 CO2(g) + 0.56 CO(g) + 2 H2(g) + 0.15 H2O(g)", "route": "One closed route along that cycle's net flows, for one unit of Co. Others run beside it, so its net reaction needn't be the balance.", "net": {"reaction": "CoCp(CO)2(g) + 6 O2(g) → Co(s) + 7 CO2(g) + 5/2 H2(g)", "electronic energy, and free energy at 200, 300 and 400 °C with each gas at 1 bar, in eV": {"rev-vdW-DF2": [-24.97, -26.32, -26.56, -26.8], "r²SCAN+rVV10": [-24.76, -26.11, -26.34, -26.58], "optB88-vdW": [-25.08, -26.43, -26.67, -26.91], "RPBE": [-24.65, -26.0, -26.24, -26.48]}, "agreement": "The functionals agree on the sign at 300 °C, where they differ by up to 0.43 eV, or 2% of its mean size.", "by_other_methods": {"about": "Enthalpy at 298 K, partly from measurement. The gases and the solid's free atoms are in each method, in Gaussians, with rev-vdW-DF2's vibrations. The atoms condense by their elements' measured enthalpies of sublimation (CRC Handbook, 2000), and a compound forms from its elements in rev-vdW-DF2. It has no spin–orbit coupling, whose lowering of a heavy atom would put deposition further downhill. No rate or simulation uses it. Against the tabulated enthalpies of 12 reductions of gaseous halides and oxides by H₂, the mean absolute error was 0.46 eV (20% of the mean size) in ωB97M-V, 0.55 (23%) in ωB97M(2) and 0.35 (15%) in CCSD(T). So ωB97M-V missed our pass mark (0.5 eV and 15%). On the 26 reactions by which the slabs' methods were checked, the mean absolute error was 0.72 eV (21% of the mean size) in ωB97M-V, 0.85 (25%) in ωB97M(2) and 0.32 (9.4%) in CCSD(T). On the 3 that burn ligands, the mean absolute error was 1.68 eV (2.7% of the mean size) in ωB97M-V, 1.68 (2.7%) in ωB97M(2) and 0.32 (2.1%) in CCSD(T) (on the 1 that gave a value). No scored case had Rh or Ir. The double hybrid ωB97M(2) can break down on Ni and Co complexes: it gives 4.0 eV for Ni(CO)4 → Ni + 4 CO, over twice CCSD(T)'s 1.9. No scored case had Co.", "enthalpy_at_25_°C_eV": {"ωB97M-V": -27.1, "ωB97M(2)": -24.29}}}, "doses": [{"dose": "CoCp(CO)2", "sum": "CoCp(CO)2(g) + 2 O* → Co(s) + CCHCC* + 2 CO2(g) + 2 H2(g) + C*", "steps": [{"step": "CoCp(CO)2(g) → CoCp(CO)2*", "rev-vdW-DF2": [-2.57, 0.0, 3.8, 3.7, 3.7], "r²SCAN+rVV10": [-2.7, 0.0, 3.8, 3.7, 3.7], "optB88-vdW": [-2.45, 0.0, 3.8, 3.7, 3.7], "RPBE": [-0.46, 0.0, 2.6, 1.9, 1.4]}, {"step": "CoCp(CO)2* → CoCp(CO)* + CO*", "rev-vdW-DF2": [-0.28, 0.16, 11.4, 11.7, 11.9], "r²SCAN+rVV10": [-0.15, 0.21, 10.9, 11.3, 11.5], "optB88-vdW": [-0.33, 0.13, 11.7, 12.0, 12.1], "RPBE": [-0.56, 0.12, 11.9, 12.1, 12.2], "bonds_at_the_saddle": "Co–C 2.24 Å", "log10_prefactor": 13.1}, {"step": "CoCp(CO)* → Co(Cp)* + CO*", "rev-vdW-DF2": [0.2, 0.35, 9.2, 9.9, 10.4], "r²SCAN+rVV10": [0.2, 0.41, 8.5, 9.3, 9.9], "optB88-vdW": [0.16, 0.29, 9.8, 10.4, 10.8], "RPBE": [0.03, 0.27, 10.1, 10.6, 11.0], "bonds_at_the_saddle": "Co–C 2.51 Å", "log10_prefactor": 13.0}, {"step": "Co(Cp)* → Co* + (Cp)*", "rev-vdW-DF2": [0.11, 0.52, 7.3, 8.1, 8.6], "r²SCAN+rVV10": [0.1, 0.55, 7.0, 7.9, 8.5], "optB88-vdW": [0.24, 0.66, 5.8, 6.9, 7.6], "RPBE": [0.72, 1.23, -0.3, 1.8, 3.3], "bonds_at_the_saddle": "Co–C 2.63 Å", "log10_prefactor": 12.6}, {"step": "(Cp)* → CHCHCHCHCH*", "rev-vdW-DF2": [0.26, 0.79, 4.8, 6.2, 7.1], "r²SCAN+rVV10": [0.16, 0.94, 3.3, 4.9, 6.0], "optB88-vdW": [0.36, 0.86, 4.1, 5.6, 6.6], "RPBE": [0.47, 0.93, 3.3, 4.9, 6.1], "bonds_at_the_saddle": "C–C 2.02 Å", "log10_prefactor": 13.1}, {"step": "CHCHCHCHCH* → CHCHCHCHC* + H*", "rev-vdW-DF2": [-0.18, 0.32, 10.5, 11.0, 11.4], "r²SCAN+rVV10": [0.11, 0.69, 6.6, 7.8, 8.6], "optB88-vdW": [-0.21, 0.32, 10.5, 11.0, 11.4], "RPBE": [-0.18, 0.37, 10.0, 10.6, 11.0], "bonds_at_the_saddle": "C–H 1.63 Å", "log10_prefactor": 13.9}, {"step": "CHCHCHCHC* → CHCHCCHC* + H*", "rev-vdW-DF2": [0.07, 0.57, 8.5, 9.3, 9.9], "r²SCAN+rVV10": [0.12, 0.66, 7.5, 8.5, 9.2], "optB88-vdW": [0.15, 0.66, 7.5, 8.5, 9.2], "RPBE": [0.22, 0.74, 6.7, 7.8, 8.6], "bonds_at_the_saddle": "C–H 1.63 Å", "log10_prefactor": 14.3}, {"step": "CHCHCCHC* → CHCCHC* + CH*", "rev-vdW-DF2": [0.11, 1.13, 1.8, 3.9, 5.3], "r²SCAN+rVV10": [0.35, 1.35, -0.5, 1.9, 3.6], "optB88-vdW": [0.16, 1.21, 1.0, 3.2, 4.7], "RPBE": [0.17, 1.21, 0.9, 3.1, 4.7], "bonds_at_the_saddle": "C–C 1.97 Å", "log10_prefactor": 13.8}, {"step": "CHCCHC* → CCHCC* + H*", "rev-vdW-DF2": [0.37, 1.17, 2.4, 4.4, 5.8], "r²SCAN+rVV10": [0.25, 1.31, 0.9, 3.1, 4.7], "optB88-vdW": [0.38, 1.19, 2.2, 4.2, 5.6], "RPBE": [0.41, 1.26, 1.5, 3.6, 5.1], "bonds_at_the_saddle": "C–H 1.69 Å", "log10_prefactor": 14.7}, {"step": "CO* + O* → CO2*", "times": "2", "rev-vdW-DF2": [1.2, 1.43, -2.2, 0.5, 2.4], "r²SCAN+rVV10": [1.07, 1.16, 0.7, 2.8, 4.4], "optB88-vdW": [1.15, 1.41, -2.0, 0.6, 2.5], "RPBE": [0.49, 1.3, -0.8, 1.6, 3.3], "bonds_at_the_saddle": "O–C 1.59 Å", "log10_prefactor": 13.0}, {"step": "CO2* → CO2(g)", "times": "2", "rev-vdW-DF2": [0.16, 0.16, 12.5, 12.6, 12.7], "r²SCAN+rVV10": [0.23, 0.23, 11.7, 12.0, 12.1], "optB88-vdW": [0.21, 0.21, 11.9, 12.1, 12.3], "RPBE": [-0.07, 0.0, 13.0, 13.1, 13.1], "log10_prefactor": 14.0}, {"step": "CH* → C* + H*", "rev-vdW-DF2": [0.28, 1.03, 3.3, 5.1, 6.3], "r²SCAN+rVV10": [0.4, 1.22, 1.3, 3.4, 4.9], "optB88-vdW": [0.33, 1.09, 2.7, 4.5, 5.9], "RPBE": [0.44, 1.2, 1.6, 3.6, 5.1], "bonds_at_the_saddle": "C–H 1.66 Å", "log10_prefactor": 14.2}, {"step": "2 H* → H2*, with no saddle by assumption", "times": "2", "note": "Many starts of H2* fell apart as they relaxed on the learned potential PET-MAD, so the simulation lets it split and rejoin with no saddle, beside any path that has one. DFT didn't test that.", "reaction_energy_eV": {"rev-vdW-DF2": 0.81, "r²SCAN+rVV10": 0.94, "optB88-vdW": 0.78, "RPBE": 0.78}}, {"step": "H2* → H2(g)", "times": "2", "rev-vdW-DF2": [0.29, 0.29, 11.6, 12.0, 12.3], "r²SCAN+rVV10": [0.34, 0.34, 11.0, 11.6, 11.9], "optB88-vdW": [0.22, 0.22, 12.4, 12.7, 12.9], "RPBE": [0.02, 0.02, 13.0, 13.1, 13.1], "log10_prefactor": 14.6}, {"step": "Co* → Co(s)", "reaction_energy_eV": {"rev-vdW-DF2": -1.03, "r²SCAN+rVV10": -0.95, "optB88-vdW": -0.98, "RPBE": -0.94}}]}, {"dose": "O2", "sum": "CCHCC* + 6 O2(g) + C* → 5 CO2(g) + 1/2 H2(g) + 2 O*", "steps": [{"step": "CCHCC* → CHC* + C2*", "rev-vdW-DF2": [0.23, 1.18, 1.1, 3.3, 4.8], "r²SCAN+rVV10": [0.07, 1.17, 1.2, 3.4, 4.9], "optB88-vdW": [0.24, 1.2, 0.9, 3.1, 4.6], "RPBE": [0.28, 1.25, 0.4, 2.7, 4.3], "bonds_at_the_saddle": "C–C 1.99 Å", "log10_prefactor": 13.7}, {"step": "O2(g) → O2*", "times": "6", "rev-vdW-DF2": [-0.83, 0.0, 5.2, 5.1, 5.1], "r²SCAN+rVV10": [-0.85, 0.0, 5.2, 5.1, 5.1], "optB88-vdW": [-0.87, 0.0, 5.2, 5.1, 5.1], "RPBE": [-0.15, 0.0, 3.5, 3.3, 3.3]}, {"step": "O2* → 2 O*, with no saddle by assumption", "times": "6", "note": "Many starts of O2* fell apart as they relaxed on the learned potential PET-MAD, so the simulation lets it split and rejoin with no saddle, beside any path that has one. DFT didn't test that.", "reaction_energy_eV": {"rev-vdW-DF2": -4.69, "r²SCAN+rVV10": -4.82, "optB88-vdW": -4.71, "RPBE": -4.36}}, {"step": "CHC* + O* → CHCO*", "rev-vdW-DF2": [0.42, 1.87, -6.5, -3.1, -0.6], "r²SCAN+rVV10": [0.45, 2.01, -8.1, -4.3, -1.7], "optB88-vdW": [0.45, 1.89, -6.7, -3.3, -0.8], "RPBE": [0.21, 1.84, -6.2, -2.8, -0.4], "bonds_at_the_saddle": "C–O 1.80 Å", "log10_prefactor": 13.4}, {"step": "CHCO* → CO* + CH*", "rev-vdW-DF2": [-0.47, 0.44, 8.9, 9.7, 10.2], "r²SCAN+rVV10": [-0.01, 0.66, 6.5, 7.7, 8.5], "optB88-vdW": [-0.53, 0.42, 9.1, 9.8, 10.3], "RPBE": [-0.51, 0.37, 9.6, 10.3, 10.7], "bonds_at_the_saddle": "C–C 1.76 Å", "log10_prefactor": 13.5}, {"step": "C2* + O* → CCO*", "rev-vdW-DF2": [-0.07, 1.82, -6.0, -2.6, -0.3], "r²SCAN+rVV10": [0.1, 2.09, -8.9, -5.0, -2.3], "optB88-vdW": [-0.12, 1.86, -6.3, -2.9, -0.5], "RPBE": [-0.59, 1.84, -6.2, -2.8, -0.4], "bonds_at_the_saddle": "C–O 1.77 Å", "log10_prefactor": 13.4}, {"step": "CCO* → CO* + C*", "rev-vdW-DF2": [-0.18, 0.66, 6.0, 7.2, 8.0], "r²SCAN+rVV10": [0.4, 1.04, 1.9, 3.8, 5.1], "optB88-vdW": [-0.12, 0.72, 5.4, 6.6, 7.5], "RPBE": [0.2, 0.88, 3.6, 5.2, 6.3], "bonds_at_the_saddle": "C–C 1.79 Å", "log10_prefactor": 12.9}, {"step": "CH* + O* → HCO*", "rev-vdW-DF2": [0.82, 1.47, -2.3, 0.4, 2.4], "r²SCAN+rVV10": [0.61, 1.36, -1.2, 1.3, 3.1], "optB88-vdW": [0.83, 1.5, -2.7, 0.1, 2.1], "RPBE": [0.67, 1.46, -2.2, 0.5, 2.4], "bonds_at_the_saddle": "C–O 1.78 Å", "log10_prefactor": 13.3}, {"step": "HCO* → CO* + H*", "rev-vdW-DF2": [-1.08, 0.18, 11.8, 12.1, 12.3], "r²SCAN+rVV10": [-1.0, 0.28, 10.7, 11.2, 11.5], "optB88-vdW": [-1.05, 0.18, 11.8, 12.0, 12.3], "RPBE": [-1.19, 0.15, 12.1, 12.3, 12.5], "bonds_at_the_saddle": "C–H 1.12 Å", "log10_prefactor": 13.6}, {"step": "C* + O* → CO*", "times": "2", "rev-vdW-DF2": [-0.54, 1.74, -5.0, -1.8, 0.5], "r²SCAN+rVV10": [-0.79, 1.6, -3.5, -0.6, 1.5], "optB88-vdW": [-0.55, 1.76, -5.2, -1.9, 0.4], "RPBE": [-0.97, 1.66, -4.1, -1.0, 1.1], "bonds_at_the_saddle": "C–O 1.80 Å", "log10_prefactor": 13.5}, {"step": "CO* + O* → CO2*", "times": "5", "values": "as above"}, {"step": "CO2* → CO2(g)", "times": "5", "values": "as above"}, {"step": "2 H* → H2*, with no saddle by assumption", "times": "1/2", "values": "as above"}, {"step": "H2* → H2(g)", "times": "1/2", "values": "as above"}]}]}, "competing_reactions": {"fastest_steps_of_each_reactant_and_ligand": {"CoCp(CO)2*": [{"step": "CoCp(CO)2* → CoCp(CO)* + CO*", "values": "as above"}, {"step": "CoCp(CO)2* → Co(cyclo[CCHCHCHCH])(CO)2* + H*", "rev-vdW-DF2": [-0.09, 0.84, 5.9, 7.3, 8.2], "r²SCAN+rVV10": [-0.01, 0.93, 5.1, 6.5, 7.6], "optB88-vdW": [0.01, 0.95, 4.8, 6.3, 7.4], "RPBE": [0.47, 1.12, 3.0, 4.9, 6.1], "bonds_at_the_saddle": "C–H 1.59 Å", "log10_prefactor": 14.7}, {"step": "CoCp(CO)2* + O* → CoCp(CO)* + CO2*", "note": "Its top isn't a converged saddle, but is held where a learned potential's was.", "rev-vdW-DF2": [0.91, 0.94, 3.2, 5.0, 6.2], "r²SCAN+rVV10": [0.93, 0.93, 4.6, 6.2, 7.3], "optB88-vdW": [0.82, 0.89, 3.7, 5.4, 6.6], "RPBE": [-0.07, 0.63, 6.5, 7.7, 8.6], "log10_prefactor": 13.3}, {"step": "CoCp(CO)2* → CoCp(CO)2(g)", "rev-vdW-DF2": [2.57, 2.57, -8.3, -3.6, -0.3], "r²SCAN+rVV10": [2.7, 2.7, -9.7, -4.7, -1.3], "optB88-vdW": [2.45, 2.45, -7.0, -2.5, 0.6], "RPBE": [0.46, 0.46, 13.0, 13.1, 13.1], "log10_prefactor": 19.0}], "O2*": [{"step": "O2* → 2 O*", "note": "Its lowest proposed path had no saddle. Any further barrier is the height of a pose on that path over the lowest one.", "rev-vdW-DF2": [-4.69, 0.0, 13.0, 13.1, 13.1], "r²SCAN+rVV10": [-4.82, 0.0, 13.0, 13.1, 13.1], "optB88-vdW": [-4.71, 0.0, 13.0, 13.1, 13.1], "RPBE": [-4.36, 0.0, 13.0, 13.1, 13.1], "log10_prefactor": 13.1}, {"step": "O2* → O2(g)", "rev-vdW-DF2": [0.83, 0.83, 7.4, 8.8, 9.8], "r²SCAN+rVV10": [0.85, 0.85, 7.2, 8.7, 9.7], "optB88-vdW": [0.87, 0.87, 7.0, 8.5, 9.5], "RPBE": [0.15, 0.15, 13.0, 13.1, 13.1], "log10_prefactor": 16.1}], "(Cp)*": [{"step": "(Cp)* → CHCHCHCHCH*", "values": "as above"}, {"step": "(Cp)* → cyclo[CCHCHCHCH]* + H*", "rev-vdW-DF2": [0.62, 1.12, 3.0, 4.9, 6.2], "r²SCAN+rVV10": [0.69, 1.36, 0.4, 2.7, 4.4], "optB88-vdW": [0.66, 1.16, 2.5, 4.5, 5.8], "RPBE": [0.69, 1.21, 2.0, 4.0, 5.5], "bonds_at_the_saddle": "C–H 1.81 Å", "log10_prefactor": 14.7}, {"step": "(Cp)* + O* → cyclo[CCHCHCHCH]* + OH*", "rev-vdW-DF2": [0.93, 1.4, -0.5, 1.8, 3.5], "r²SCAN+rVV10": [0.81, 1.21, 1.5, 3.5, 5.0], "optB88-vdW": [0.95, 1.45, -1.1, 1.4, 3.2], "RPBE": [0.93, 1.43, -0.8, 1.6, 3.3], "bonds_at_the_saddle": "C–H 1.54 Å, H–O 1.16 Å", "log10_prefactor": 14.2}], "CO*": [{"step": "CO* → CO(g)", "rev-vdW-DF2": [1.79, 1.79, -2.8, 0.4, 2.6], "r²SCAN+rVV10": [1.69, 1.69, -1.8, 1.2, 3.3], "optB88-vdW": [1.71, 1.71, -2.0, 1.0, 3.2], "RPBE": [1.22, 1.22, 3.2, 5.3, 6.8], "log10_prefactor": 16.1}, {"step": "CO* → C* + O*", "rev-vdW-DF2": [0.54, 2.28, -11.9, -7.7, -4.8], "r²SCAN+rVV10": [0.79, 2.39, -13.0, -8.7, -5.6], "optB88-vdW": [0.55, 2.31, -12.1, -7.9, -5.0], "RPBE": [0.97, 2.62, -15.5, -10.7, -7.3], "bonds_at_the_saddle": "C–O 1.80 Å", "log10_prefactor": 12.4}]}, "the_precursor_alone": {"about": "One dose and purge of the precursor on the clean face at 400 °C, in rev-vdW-DF2's simulation.", "gases_given_off_less_taken_up_per_nm2": {"CO(g)": 6.7, "H2(g)": 6.7, "CoCp(CO)2(g)": -3.4, "C2H2(g)": 0.14, "CpH(g)": 0.016}, "left_on_each_nm2": {"C*": 4.0, "CCHCC*": 3.1}, "one_of_its_routes": "CoCp(CO)2(g) → Co(s) + CCHCC* + 2 CO(g) + 2 H2(g) + C*", "steps": [{"step": "CoCp(CO)2(g) → CoCp(CO)2*", "values": "as above"}, {"step": "CoCp(CO)2* → CoCp(CO)* + CO*", "values": "as above"}, {"step": "CoCp(CO)* → Co(Cp)* + CO*", "values": "as above"}, {"step": "Co(Cp)* → Co* + (Cp)*", "values": "as above"}, {"step": "(Cp)* → CHCHCHCHCH*", "values": "as above"}, {"step": "CHCHCHCHCH* → CHCHCHCHC* + H*", "values": "as above"}, {"step": "CHCHCHCHC* → CHCHCCHC* + H*", "values": "as above"}, {"step": "CHCHCCHC* → CHCCHC* + CH*", "values": "as above"}, {"step": "CHCCHC* → CCHCC* + H*", "values": "as above"}, {"step": "CO* → CO(g)", "times": "2", "values": "as above"}, {"step": "CH* → C* + H*", "values": "as above"}, {"step": "2 H* → H2*, with no saddle by assumption", "times": "2", "values": "as above"}, {"step": "H2* → H2(g)", "times": "2", "values": "as above"}, {"step": "Co* → Co(s)", "values": "as above"}]}, "by_thermodynamics": {"about": "Each reactant's most favourable overall reaction by itself or with the film, whatever its rate, among the calculated solids and this network's gases, by rev-vdW-DF2's free energy at 300 °C.", "CoCp(CO)2": {"reaction": "CoCp(CO)2(g) → Co(s) + 19/4 C(s) + CO2(g) + 5/4 CH4(g)", "electronic energy, and free energy at 200, 300 and 400 °C with each gas at 1 bar, in eV": {"rev-vdW-DF2": [-3.09, -3.58, -3.67, -3.76], "r²SCAN+rVV10": [-3.39, -3.88, -3.97, -4.06], "optB88-vdW": [-3.12, -3.61, -3.7, -3.79], "RPBE": [-2.35, -2.84, -2.94, -3.02]}, "agreement": "The functionals agree on the sign at 300 °C, where they differ by up to 1.03 eV, or 29% of its mean size."}, "O2": {"reaction": "3/2 Co(s) + O2(g) → 1/2 Co3O4(s)", "electronic energy, and free energy at 200, 300 and 400 °C with each gas at 1 bar, in eV": {"rev-vdW-DF2": [-4.09, -3.09, -2.89, -2.7], "r²SCAN+rVV10": [-5.02, -4.02, -3.82, -3.63], "optB88-vdW": [-4.46, -3.46, -3.26, -3.07], "RPBE": [-3.03, -2.03, -1.83, -1.63]}, "agreement": "The functionals agree on the sign at 300 °C, where they differ by up to 1.99 eV, or 67% of its mean size."}}, "decomposition_in_the_gas": {"method": "Single points in Gaussian bases in our DFT code, on PBE0-D3(BJ) structures, for the single steps that a search with the learned potential OrbMol-v2 found likeliest. Saddles have transition-state theory's rates, and bonds that break without one a ceiling, from rejoining at every collision. The rates are for 10 Pa of the vapour in 100 Pa of N2, and are forward ones alone, so less is lost where the products rejoin. Surfaces, chains and routes of several steps aren't counted, and can be far faster. Against 5 measured rates of silanes' and aluminium alkyls' eliminations at high pressure, the rates were off by a mean factor of 18.1 in ωB97M-V, 19.8 in PBE0-D3(BJ) and 86.0 in r²SCAN-D4. As free-energy barriers, in ωB97M-V, 8 differences between them of over 0.2 eV (0.68 on average) were 29% off, and 100% had the right sign. So ωB97M-V missed our pass mark (tenfold, with differences under 50% off and 85% right in sign). No transition metal's rate was checked, nor the slowing at low pressure. These rates aren't in the simulation.", "CoCp(CO)2": {"fastest_at_400_°C": "CoCp(CO)2 → CoCp(CO) + CO", "doubts": ["Some of these results are doubtful; see the notes after them."], "log10 of a ceiling on the calculated channels' forward rate per second at 200, 300 and 400 °C": {"ωB97M-V": [4.1, 5.4, 6.0], "PBE0-D3(BJ)": [2.8, 4.5, 5.5], "r²SCAN-D4": [-2.6, 1.0, 3.4], "ωB97M(2)": [-14.5, -8.8, -4.8], "CCSD(T)": [-1.1, 2.2, 4.2]}, "notes_on_the_results": {"doubts": ["The fastest channel, CoCp(CO)2 → CoCp(CO) + CO, needs a change of spin, so its real rate may be lower by many powers of ten.", "ωB97M-V's energy of CoCp(CO)2 → CoCp(CO) + CO is 66 kJ/mol below CCSD(T)'s 187 (both electronic), so the main value is unsure.", "The energy of CoCp(CO)2 → CoCp(CO) + CO by ωB97M(2) lies 108 kJ/mol outside the other functionals' 121 to 201 (all electronic). Either side may be wrong."]}}, "O2": {"fastest_at_400_°C": "O2 → 2 O", "log10 of a ceiling on the calculated channels' forward rate per second at 200, 300 and 400 °C": {"ωB97M-V": [-48.3, -38.7, -32.0], "PBE0-D3(BJ)": [-49.1, -39.4, -32.5], "r²SCAN-D4": [-51.4, -41.2, -34.1], "ωB97M(2)": [-47.9, -38.4, -31.7], "CCSD(T)": [-45.8, -36.6, -30.2]}}}}, "simulated_growth": {"about": "Simulated every 25 °C. Growth is the metal's atoms a nm² in the last cycle, and counts from 0.15. It's unlimited, as in chemical vapour deposition, if it's over 30 or if a dose of the precursor by itself still deposits over a quarter as much after 200 to 1,900 s of it, on the shared steps, which lack any traps or routes that this cycle's add. That deposit may then still be changing, by tenfold or more. What one reactant deposits otherwise is named at about that share, and etching is a net loss of the metal. Such rates assume an endless supply of gas. Self-limited growth needn't be saturated, since the cycle may clear the residues that stop a reactant by itself. A window is where growth is self-limited, the metal's share of the deposit is within 9 at.% of the film's, the precursor doesn't go on depositing with its residues, and no foreign solid is named. One is named only if it's favoured at the end of every dose (in unlimited growth, of the precursor's), among the elements and the incomplete set of compounds, nearly all binary, that were calculated. The face also has to hold over one atom a nm² of each of its foreign elements, even if only in whole ligands, so a solid may be favoured within a window too. Of several, the one that gains most for each of its atoms is named, though another may be more stable. All four functionals put every checked deposition from a halide, a carbonyl or RuO4 too far uphill, by about half of its enthalpy's mean size, so a lack of growth, or etching, may be false even where they agree.", "doubt": "With O2 or O3 alone, all 12 checked published processes of Co, Cu, Ni and W gave oxides, which can't grow in these cycles, so the growth of metallic Co is probably false. With no Hubbard U, rev-vdW-DF2 forms CoO from its elements with a static energy of -1.58 eV, 32% less in size than r²SCAN+rVV10's -2.33, so it may miss an oxide. The precursor's carbon has no sink in the model's main runs, so any that stays shuts the face, and limits the growth by assumption. A lack of deposition by the precursor alone, or a window's upper end, is therefore no sign that it's stable. In the other limit, if its carbon can also become graphite with no barrier, which may be too easy, the precursor alone first goes on depositing at 225 °C in rev-vdW-DF2. Only bare C atoms and chains become graphite, so any other fragments can jam the face, and delay that by over 100 K. CoO leaves as fast as its vapour pressure in the model allows at 650 °C in RPBE. That rate is an upper bound, and the pressure can be several powers of ten off, so any etching, onset or end of growth there is unsure. Whether rev-vdW-DF2 has a window rests on which adsorbates are assumed to crowd each other.", "rev-vdW-DF2": {"outcomes": {"50 to 175 °C": "no growth of Co, with solid Co3O4 favoured", "200 to 650 °C": "self-limited growth"}, "°C": [100, 150, 200, 250, 300, 350, 400], "Co in a cycle": [0, 0, 3.9, 4.2, 3.8, 4.0, 4.0], "Co from the precursor alone, with no sink for its carbon": [0, 0, 0, 0, 0, 0, 0], "Co from the precursor alone, if its residues can form solids, and its carbon graphite, with no barrier": [0, 0, 0.018, 4.1, 6.5, 16, 150], "C left in broken ligands by its first dose": [9.5, 17, 17, 17, 16, 16, 16], "at_175_°C_where_the_cycles_give_no_growth": {"left_on_each_nm2": {"O*": 16, "CoO(Cp)*": 2.6, "CCHCC*": 0.78}}}, "r²SCAN+rVV10": {"outcomes": {"50 to 200 °C": "no growth of Co, with solid Co3O4 favoured", "225 °C": "self-limited growth, with solid C favoured", "250 to 275 °C": "no growth of Co, with solid Co3O4 favoured", "300 °C": "self-limited growth, with solid Co3O4 favoured", "325 to 650 °C": "self-limited growth"}, "°C": [100, 150, 200, 250, 300, 350, 400], "Co in a cycle": [0, 0, 0, 0, 3.3, 6.0, 4.0], "Co from the precursor alone, with no sink for its carbon": [0, 0, 0, 0, 0, 0, 0], "Co from the precursor alone, if its residues can form solids, and its carbon graphite, with no barrier": [0, 0, 0, 0.029, 6.4, 10, 55], "C left in broken ligands by its first dose": [11, 18, 18, 18, 17, 17, 17], "at_200_°C_where_the_cycles_give_no_growth": {"left_on_each_nm2": {"O*": 19, "CoO(Cp)*": 3.2}}}, "optB88-vdW": {"outcomes": {"50 to 200 °C": "no growth of Co, with solid Co3O4 favoured", "225 to 325 °C": "self-limited growth, with solid Co3O4 favoured", "350 to 650 °C": "self-limited growth"}, "°C": [100, 150, 200, 250, 300, 350, 400], "Co in a cycle": [0, 0, 0, 4.2, 3.9, 4.2, 4.2], "Co from the precursor alone, with no sink for its carbon": [0, 0, 0, 0, 0, 0, 0], "Co from the precursor alone, if its residues can form solids, and its carbon graphite, with no barrier": [0, 0, 0, 0.14, 4.4, 17, 150], "C left in broken ligands by its first dose": [10, 17, 17, 17, 17, 16, 16], "at_200_°C_where_the_cycles_give_no_growth": {"left_on_each_nm2": {"O*": 16, "CoO(Cp)*": 3.0, "CCHCC*": 0.12, "CCHCHCHC*": 0.073}}}, "RPBE": {"outcomes": {"50 to 150 °C": "no growth of Co, with solid Co3O4 favoured", "175 °C": "no growth of Co, with solid C favoured", "200 to 325 °C": "no growth of Co, with solid Co3O4 favoured", "350 to 650 °C": "self-limited growth"}, "°C": [100, 150, 200, 250, 300, 350, 400], "Co in a cycle": [0, 0, 0, 0, 0, 2.5, 2.7], "Co from the precursor alone, with no sink for its carbon": [0, 0.023, 0.014, 0.015, 0, 0, 0], "Co from the precursor alone, if its residues can form solids, and its carbon graphite, with no barrier": [0, 0.023, 0.014, 0.079, 0.82, 3.6, 32], "C left in broken ligands by its first dose": [0.02, 1.2, 10, 8.2, 7.4, 8.8, 9.8], "at_325_°C_where_the_cycles_give_no_growth": {"left_on_each_nm2": {"O*": 11, "CoO(Cp)*": 3.2}}}, "rev-vdW-DF2, if every adsorbate crowds every other": {"50 to 275 °C": "no growth of Co, with solid C favoured", "300 to 325 °C": "no growth of Co, with solid Co3O4 favoured", "350 to 375 °C": "self-limited growth, with solid C favoured", "400 to 625 °C": "no growth of Co, with solid Co3O4 favoured", "650 °C": "self-limited growth"}}, "one_simulated_cycle": {"about": "Cycle 3 of rev-vdW-DF2's simulation at 300 °C, on each nm². Only the largest amounts are given.", "doses": [{"dose": "CoCp(CO)2", "gases_given_off_less_taken_up": {"CO2(g)": 7.3, "H2(g)": 7.0, "CoCp(CO)2(g)": -3.8, "CO(g)": 2.1, "CpH(g)": 0.33, "C2H2(g)": 0.16, "H2O(g)": 0.11}, "left_after_its_purge": {"C*": 5.5, "O*": 4.8, "CCHCC*": 2.3}}, {"dose": "O2", "gases_given_off_less_taken_up": {"O2(g)": -20, "CO2(g)": 15, "H2(g)": 0.75, "H2O(g)": 0.44}, "left_after_its_purge": {"O*": 14}}]}, "simulated_window_up_to_400_°C": {"rev-vdW-DF2": "200 to 400 °C", "r²SCAN+rVV10": "325 to 400 °C", "optB88-vdW": "350 to 400 °C", "RPBE": "350 to 400 °C", "agreement": "All have one, and share 350 to 400 °C.", "rev-vdW-DF2, if every adsorbate crowds every other": "none", "what the precursor's own deposition leaves of each window if its carbon can also become graphite with no barrier": {"rev-vdW-DF2": "200 °C", "r²SCAN+rVV10": "none", "optB88-vdW": "none", "RPBE": "none"}, "caveat": "Within rev-vdW-DF2's window, a long dose of the precursor by itself favours solid C. It might go on decomposing on that solid, which the model can't show, so a real window may end far lower.", "solids_within_a_cycle": "At 300 °C rev-vdW-DF2 favours solid C after CoCp(CO)2, by 0.99 eV an atom; and Co3O4 after O2, by 0.73 eV an atom. The model keeps such atoms on top, for another dose to remove, so a real film may be less pure, or that solid.", "self-limited growth, without the window's other conditions": {"rev-vdW-DF2": "200 to 400 °C", "r²SCAN+rVV10": "225 and 300 to 400 °C", "optB88-vdW": "225 to 400 °C", "RPBE": "350 to 400 °C"}}}